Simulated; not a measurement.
{"film": "amorphous Ga–Zn oxide (Ga:Zn = 1:1)", "defect": "an oxygen vacancy", "method": "Plane-wave PAW DFT in VASP 6.6.1, with the potentials In_d, Ga_d_GW, Zn, O and H, at 450 eV, in a periodic amorphous cell of about 72 metal atoms, made self-consistent at the one k-point (¼, ¼, ¼). Each run begins with a rough one in PBEsol, which in a charged cell gives a BRMIX warning, as it starts from neutral atoms. Every run is a single point at a structure that r²SCAN relaxed in our DFT code, in a cell that a learned potential had quenched. A defect's structure is a minimum from a search about one site. It needn't be the lowest there, nor its charge the stable one. The cell has one defect for about 100 O, and a uniform background cancels any charge. Its O are matched to the perfect film's by the least movement, which also names any vacant site, and a distance from the defect is from the nearest of that site and its H. r²SCAN and LAK are meta-GGAs, and HSE06 is a screened hybrid. A shift is a core electron's binding energy, as XPS sees it, less its element's mean in the perfect cell. An initial-state shift has no hole, and is that of the depth of r²SCAN's 1s level, for the metals too. A shift with the hole comes from the cost in total energy of taking an electron from one atom's O 1s, In 3d, Ga 2p or Zn 2p shell and out of the cell, while the valence electrons relax, without spin, and the atoms and the other core electrons are held. That cost less the 1s level's depth is set against its mean over eight O, or two atoms of that metal, drawn at random from the perfect cell, and the difference is added to the initial-state shift. A defect's cell is aligned with the perfect one on the levels of the half of the atoms that lie furthest from the defect. The atoms described are any hydroxyl's O, the nearest metal to any H on metal and, where electrons are trapped, the nearby metal or pair of metals whose spheres gain most s electrons in r²SCAN. Beside an H, those must also match the metals that hold the electrons in our DFT code. If that leaves no O or no metal, the most changed one is added, which is that within 4 Å whose 1s level the defect moves most, up or down. In, Ga and Zn count as bonded to O within 2.65, 2.35 and 2.5 Å, and to H within 2.45, 2.2 and 2.25, and H to O within 1.3.", "film's_making": "The film is modelled by 8 cubic, periodic and stoichiometric cells of 162 atoms, with no surface and no hydrogen of their own. A learned potential cooled each from a melt, at 10 K/ps from 1,900 to 700 K, at no pressure. r²SCAN relaxed the cells to zero pressure, though a cube keeps a shear stress of about 1 GPa, and aged them: it put a vacancy (neutral, and +2) or a proton at each O, or a hydride beside each metal atom, relaxed, undid that and relaxed again, and kept any form that was over 0.04 eV lower with no O–O or metal–metal bond. A wider search can still find lower ones. A sputtered or ALD film isn't made so, and its structure may differ.", "known_errors": "An initial-state shift can have the wrong sign beside a defect: in our first 450 or so defects, r²SCAN's hole added 0.4 to 1.0 eV at a hydroxyl, and took 0.3 to 1.0 eV from a metal with trapped electrons, 0.2 ± 0.1 from a hydride's metal and 0.1 ± 0.2 from an O beside a vacancy. Beside a charged defect that was alone, with no free carriers, the shifts would be roughly 0.2 eV higher for each positive charge and lower for each negative one, which can be 100% of them, and that isn't added. The few drawn atoms leave the zero of the shifts with a hole unsure by about 0.04 eV, or 8% of a shift of 0.5 eV. In five defects' cells, a cutoff of 600 eV or four k-points moved r²SCAN's shifts by at most 0.01 eV, or 2% of their mean size. Between gases, such shifts were within about 5% of those of PySCF with all electrons, though each metal had only two or three gases. No larger cell was tried, and no second code has repeated a film.", "lab_check": "Against hydroxyls' measured O 1s shifts in eight crystalline hydroxides and oxyhydroxides, r²SCAN's were 14% (0.16 eV) off on average, mostly too small, which passes our bar of 25%. LAK's and HSE06's were 12% off. In amorphous InGaZnO₄, ZnGa₂O₄ and ZnAl₂O₄, seven separations of O 1s from a metal's line, less the same in that metal's own oxide, were 92% (0.23 eV) off in r²SCAN, which misses that bar, though the sources themselves scatter by 0.1 to 0.3 eV. The shifts of metal–metal bonds in GaSe and InSe had the right sign and were 33% too small, but are too few for a test. No shift at a vacancy or a hydride was checked.", "series": "XPS shifts: oxygen vacancies in amorphous Ga–Zn oxide (Ga:Zn = 1:1)", "cell": {"name": "cell 6, site 87", "atoms_with_no_defect": "Ga36 Zn36 O90", "side_Å": 12.66, "film's_density_g/cm³": 5.17}, "charge": "0", "metals_about_the_vacant_site_in_the_perfect_film": "GaZn2", "atoms_within_4_Å_of_the_defect_or_described_below,_by_their_numbers_in_this_cell,_xyz_in_Å": "the vacant site: 0.00 0.00 0.00; Ga 5: -1.51 0.00 -0.33; Zn 62: 0.19 0.55 1.51; Zn 48: 0.83 -1.50 -0.18; O 125: 2.66 -0.97 -0.45; O 148: -1.90 -0.57 -2.07; O 77: 1.86 1.56 1.67; O 109: -2.61 -1.27 0.57; O 160: -0.79 2.34 1.78; O 152: -0.26 -0.57 3.04; O 82: -0.74 2.13 -2.16; O 156: -2.82 1.40 -0.23; O 150: 0.63 -2.92 1.21; O 116: 0.78 -2.91 -1.63; Zn 65: 2.89 0.12 -2.02; Zn 49: 1.02 3.23 1.23; Zn 69: -0.79 -2.27 -2.73; Ga 0: -0.94 0.84 -3.51; Ga 1: -2.31 2.83 0.88; Ga 2: 0.35 -2.29 2.97; O 93: -1.70 -3.35 -1.13; Zn 50: 0.82 3.25 -2.13", "atoms": [{"line": "O 1s of atom 125", "is": "the most changed O within 4 Å", "neighbours_(and_how_many_O_each_metal_has)": "Ga at 1.83 Å (4 O), Zn at 1.92 Å (3 O), Zn at 1.92 Å (4 O)", "from_the_defect_Å": 2.86, "in_the_perfect_film": "Ga at 1.81 Å (4 O), Zn at 1.91 Å (4 O), Zn at 1.91 Å (4 O)", "moved_from_there_Å": 0.13, "initial-state_shift_in_r²SCAN_eV": -0.18, "of_which_the_change_from_the_perfect_film_eV": 0.21, "shift_with_the_hole_eV": {"r²SCAN": -0.29, "LAK": -0.32, "HSE06": -0.3}}, {"line": "Ga 2p of atom 5", "is": "a metal with a share of the trapped electrons", "neighbours": "O at 1.86, 1.91 and 1.91 Å; nearest metal Zn at 2.57 Å", "from_the_defect_Å": 1.55, "in_the_perfect_film": "O at 1.79, 1.83, 1.84 and 1.88 Å; nearest metal Ga at 3.03 Å", "moved_from_there_Å": 0.25, "s_electrons_gained_in_r²SCAN": 0.08, "initial-state_shift_in_r²SCAN_eV": 0.35, "of_which_the_change_from_the_perfect_film_eV": 0.45, "shift_with_the_hole_eV": {"r²SCAN": -0.15, "LAK": -0.13, "HSE06": -0.16}}], "other_atoms_within_4_Å": {"columns": "the atom (and its neighbours), its distance from the defect in Å, its initial-state shift in r²SCAN, and the change in that from the perfect film, in eV", "rows": ["Zn 62 (3 O, was 4 O) 1.62 0.77 1.08", "Zn 48 (3 O, was 4 O) 1.72 0.79 1.09", "O 148 (Ga3Zn) 2.87 -0.19 -0.04", "O 77 (GaZn2) 2.95 -0.31 0.06", "O 109 (Ga3) 2.96 0.06 -0.09", "O 160 (GaZn3) 3.04 0.09 0.07", "O 152 (GaZn2) 3.11 -0.10 -0.01", "O 82 (GaZn2) 3.12 -0.30 0.04", "O 156 (Ga3) 3.16 0.28 -0.20", "O 150 (GaZn3) 3.22 0.26 0.05", "O 116 (GaZn3) 3.43 -0.24 0.04", "Zn 65 (4 O) 3.53 -0.02 0.07", "Zn 49 (4 O) 3.61 0.07 0.01", "Zn 69 (5 O) 3.63 -0.27 -0.04", "Ga 0 (5 O) 3.73 -0.31 0.03", "Ga 1 (4 O) 3.76 -0.08 -0.07", "Ga 2 (4 O) 3.77 0.21 0.01", "O 93 (GaZn3) 3.92 -0.66 -0.08", "Zn 50 (4 O) 3.97 -0.18 0.00"]}, "initial-state_shifts_in_r²SCAN_of_the_cell's_89_O": {"mean_change_from_the_perfect_film_of_the_11_within_4_Å_eV": 0.0, "greatest_eV": {"here": 1.06, "at_the_same_sites_in_the_perfect_film": 1.06}, "number_over_+0.8_eV": {"here": 2, "at_the_same_sites_in_the_perfect_film": 1}}, "mean_seconds_for_one_hole_on_16_vCPUs,_with_the_last_two_starting_from_r²SCAN's_orbitals": {"the start in PBEsol": 250, "r²SCAN": 339, "LAK": 340, "HSE06": 2602}, "run_times": ["r²SCAN ground state, with core levels and field gradients, in VASP, 2 runs (161 to 162 atoms): 529 to 542 s each on 16 vCPUs (AMD EPYC, Intel Xeon).", "single points with a core hole in r²SCAN, then LAK, then HSE06, in VASP, 2 runs (161 atoms): 3,182 to 3,885 s each on 16 vCPUs (AMD EPYC, Intel Xeon).", "LAK ground state, with core levels and field gradients, in VASP (161 atoms): 606 s on 16 vCPUs (Intel Xeon).", "HSE06 ground state, with core levels and field gradients, in VASP (161 atoms): 4,182 s on 16 vCPUs (AMD EPYC)."]}